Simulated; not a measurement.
{"material": "amorphous SiO₂/largely crystalline HfO₂ with an oxide layer of 50% Mg and 50% Nb, at 10.9×10¹⁴ cations/cm²", "family": "thinner and thicker dipole layers between amorphous silica and largely crystalline hafnia", "design": {"dopant": "Mg", "codopant": "Nb", "share": 50, "cations": 12}, "added_cations_1e14_per_cm2": {"Mg": 5.44, "Nb": 5.44}, "method": "Learned potentials made this structure. NEP89 quenched the two films, and PET-MAD relaxed them, and then, with every mass set to 25 u, melted the middle of the stack at 5000 K, held it at 3200 K for 4.5 ps, cooled it to 1400 K in 9 ps and then to 100 K, and relaxed it. r²SCAN at 500 eV (PAW, Γ point, dipole correction) then relaxed it for up to 12 steps, towards 0.12 eV/Å. Atoms tagged 0 stayed where the potentials put them, and those tagged 2 moved as one body. The undoped stacks' and crystalline oxides' values were calculated beforehand in the DFT code, with the same PAW files. A threshold shift is the vacuum step of a blank, which is the same stack with a layer of HfO₂, less this stack's. The blank's layer has as many cations as this one. What HSE06 adds to the blank is taken from a blank with eight. No cell was tested for whether bonds still join the silica to the hafnia.", "check_against_measurements": "At this dose the method failed its check. With La, Al and Y, mean shifts from the blank were 0.37 V off, where predicting no shift gives 0.29, though the three came out in the measured order. From the stack with no layer, which wasn't the check's zero, they were 0.20 V off. The measured values were interpolated or scaled from other doses, and the other elements and quantities are unchecked at this one. Measured with Mg alone, in other stacks: −0.2 V (Ritzenthaler et al., ICICDT 2015) and −0.5 V (Sato et al., VLSI Symposium 2008), both at unknown doses. No measured shift was compared for Nb.", "limits": "There is no silicon channel, gate metal or fixed charge, and the layer was put at the interface by hand. The potentials have no explicit long-range electrostatics. PET-MAD's energies favour large dipoles more than r²SCAN's do, so it probably exaggerates differences between layers. The slab's free faces can set its gap. The melt's height is fixed by an assumed volume for each oxide, which the added thickness mostly repeats.", "note": "This is one small glass. Its step scatters from glass to glass by 0.6 to 1.2 V, depending on the layer, so only the mean of many is a prediction. A state's shares are as the DFT code divides it among the atoms, and another division would give other shares.", "zero_of_the_shifts": "The blank only adds HfO₂ to HfO₂, which should shift nothing, yet its vacuum step lies 0.41 ± 0.05 V from that of the stack with no layer, for an unknown cause. So the zero of these shifts is unsure by about that much, and those from the blank were mostly more negative than the measured ones. This layer's mean shift is negative from the blank and positive from the stack with no layer, so the calculation doesn't show which way it moves a threshold.", "threshold_shift_of_all_cells_V": {"mean": -0.16, "standard_error": 0.075, "cells": 128, "mean_from_the_stack_with_no_layer": 0.25}, "r2SCAN": {"vacuum_step_hafnia_less_silica_eV": -1.722, "slab_gap_eV": 2.724, "highest_filled_state_shares": {"O": 0.95, "Si": 0.04, "Hf": 0.0, "Nb": 0.0, "Mg": 0.01}, "lowest_empty_state_shares": {"O": 0.33, "Si": 0.01, "Hf": 0.03, "Nb": 0.62, "Mg": 0.0}, "threshold_shift_V": 0.674, "largest_force_left_eV_per_angstrom": 0.076, "dopants": {"Mg": {"effective_coordination_number": 3.96, "oxygen_bond_angstrom": 1.999, "share_of_its_oxygens_on_Si": 0.42, "share_of_its_oxygens_on_Hf": 0.42}, "Nb": {"effective_coordination_number": 4.53, "oxygen_bond_angstrom": 1.904, "share_of_its_oxygens_on_Si": 0.23, "share_of_its_oxygens_on_Hf": 0.54}}, "Si_O_Si_bridges": 42, "oxygens_on_one_Si": 13, "O_O_bonds": 0}, "structure_from_the_learned_potentials": {"cell_angstrom": [10.5, 10.5, 30.0], "elements": "O O Si O O Si O O O O Si Si O Si O O Si Si Si O Si O O O Si Si O O O O Si Si O O O O Si O O O O O Si O Si Si O Si O O O O Si O O O O O O O O Si O Si Si Si O O Si O O O O O Hf O O O O O O Hf Hf Hf Hf O Hf Hf O O O O O O O Hf O Hf O O O O O O Hf O Hf Hf O O Hf O Hf O O O O O Hf Hf Hf O O Hf O O O Hf O O O Hf Hf O O Hf O O O O Hf Hf O O O O O Nb Mg O O Nb O Mg O O Nb O O O Nb O O Mg Mg O O O Nb O O O Nb O Mg O Mg", "tags": "100111001101111001110010100101000110100000010100001100010110011111110101211221212111122111112222212112211222112221221111111122221112212212112222111111111111111111111111111111111", "positions_angstrom": [[8.719, 4.161, 12.117], [4.109, 6.675, 7.364], [1.584, 4.051, 7.887], [7.108, 8.307, 15.157], [9.364, 6.088, 10.318], [2.394, 4.75, 10.889], [2.352, 7.379, 5.61], [8.678, 5.124, 7.504], [5.741, 3.39, 10.65], [8.58, 3.688, 9.583], [1.629, 8.667, 6.331], [8.387, 4.86, 10.687], [3.454, 9.505, 12.171], [1.692, 8.751, 9.533], [7.182, 9.272, 12.708], [1.655, 8.47, 7.957], [7.398, 9.168, 8.42], [2.362, 9.25, 13.288], [7.092, 9.734, 14.314], [3.957, 5.289, 10.601], [3.836, 0.393, 6.189], [2.869, 3.189, 7.419], [2.896, 7.89, 10.176], [0.127, 3.354, 7.723], [4.138, 8.606, 10.942], [7.943, 5.652, 6.14], [7.91, 9.407, 5.32], [0.365, 8.272, 10.37], [6.96, 10.434, 7.5], [1.3, 0.019, 13.552], [5.672, 6.67, 7.783], [6.789, 10.482, 5.879], [5.194, 10.15, 5.639], [2.085, 10.347, 9.601], [3.908, 1.654, 10.311], [5.534, 3.272, 6.545], [0.027, 6.867, 11.163], [0.074, 8.82, 5.843], [6.182, 8.06, 8.479], [6.534, 6.389, 6.452], [7.602, 4.289, 5.268], [2.514, 9.981, 5.937], [3.943, 3.288, 6.189], [6.313, 0.927, 11.34], [9.007, 8.393, 6.046], [7.557, 10.385, 11.396], [3.984, 0.674, 7.794], [2.973, 6.073, 6.358], [8.116, 2.613, 7.17], [3.692, 1.853, 5.435], [2.76, 1.687, 15.188], [1.794, 4.237, 9.471], [9.042, 3.619, 8.018], [3.614, 4.779, 5.535], [7.008, 1.477, 5.235], [5.225, 7.628, 11.452], [8.846, 6.849, 5.493], [1.345, 5.953, 11.288], [0.355, 0.389, 15.827], [8.65, 8.45, 7.644], [5.913, 5.393, 8.752], [3.624, 0.388, 9.355], [2.427, 10.359, 16.94], [1.9, 0.27, 15.251], [5.124, 2.037, 11.318], [5.495, 4.948, 10.272], [9.837, 7.007, 12.662], [6.899, 5.56, 11.029], [7.038, 2.917, 6.004], [7.677, 9.577, 9.97], [1.665, 5.462, 7.109], [4.661, 2.228, 12.873], [0.538, 6.0, 24.759], [2.914, 9.472, 14.831], [10.286, 2.57, 19.083], [8.178, 7.741, 22.75], [5.458, 0.746, 22.945], [8.4, 9.374, 17.187], [8.223, 2.489, 24.705], [9.306, 9.656, 21.168], [0.533, 2.5, 24.764], [8.104, 7.888, 20.687], [10.251, 6.092, 19.198], [9.14, 0.682, 16.622], [2.884, 7.726, 20.585], [0.531, 9.503, 24.765], [6.93, 4.241, 24.332], [5.394, 9.579, 19.465], [1.69, 9.376, 20.517], [4.163, 9.529, 21.092], [6.09, 6.283, 16.969], [4.251, 6.23, 20.895], [8.178, 4.238, 22.747], [8.223, 9.486, 24.711], [5.458, 4.246, 22.942], [1.68, 7.751, 24.336], [0.208, 0.748, 22.948], [2.738, 0.642, 20.683], [2.928, 7.757, 22.75], [9.31, 2.6, 17.159], [9.358, 5.992, 21.076], [8.178, 0.738, 22.752], [5.458, 7.749, 22.944], [6.822, 9.489, 20.873], [5.318, 6.21, 19.121], [0.206, 7.75, 22.949], [4.342, 2.496, 23.231], [6.929, 7.741, 24.335], [6.863, 2.513, 20.888], [4.255, 4.0, 15.055], [1.678, 0.751, 24.339], [8.228, 5.985, 24.705], [9.594, 2.495, 23.234], [9.299, 0.672, 18.879], [5.782, 2.494, 24.759], [2.974, 9.502, 24.71], [4.165, 2.157, 21.104], [1.586, 2.915, 17.32], [7.761, 4.358, 20.638], [5.192, 2.062, 14.776], [7.997, 0.772, 20.615], [3.718, 6.952, 15.448], [1.321, 1.269, 19.44], [5.314, 2.408, 19.509], [2.929, 4.249, 22.746], [2.979, 6.001, 24.7], [2.976, 2.504, 24.708], [9.596, 5.995, 23.233], [6.516, 0.77, 19.066], [6.062, 4.266, 19.231], [0.748, 7.608, 15.741], [9.592, 9.498, 23.237], [6.927, 0.741, 24.337], [1.036, 4.102, 19.805], [5.785, 5.994, 24.756], [4.346, 5.998, 23.228], [6.905, 6.216, 20.543], [0.208, 4.246, 22.948], [8.998, 4.364, 19.031], [9.223, 5.138, 14.908], [1.683, 4.248, 24.334], [4.341, 9.498, 23.235], [5.78, 9.494, 24.763], [2.929, 0.755, 22.753], [6.682, 8.02, 18.744], [9.389, 2.422, 20.927], [9.829, 2.448, 14.148], [3.036, 1.629, 17.434], [0.025, 9.744, 19.633], [3.735, 5.524, 17.984], [1.735, 7.788, 13.218], [8.582, 3.698, 13.918], [5.827, 0.164, 14.656], [9.905, 0.62, 13.419], [1.657, 6.577, 19.538], [4.102, 8.048, 18.919], [7.594, 7.73, 16.974], [6.988, 2.976, 14.661], [8.908, 0.544, 11.842], [0.656, 5.265, 17.468], [0.556, 6.613, 14.229], [3.484, 3.067, 18.786], [8.833, 6.454, 17.335], [2.592, 3.547, 13.897], [2.574, 8.227, 16.346], [3.956, 0.561, 18.996], [9.592, 7.965, 19.319], [8.401, 0.117, 14.763], [5.009, 5.724, 15.409], [6.096, 5.996, 13.987], [4.636, 9.735, 9.876], [4.791, 1.914, 16.856], [2.19, 4.54, 18.366], [1.472, 5.097, 14.398], [9.406, 4.571, 16.81], [2.408, 3.687, 12.042], [6.665, 7.133, 12.481]]}, "structure_after_r2SCAN": {"cell_angstrom": [10.5, 10.5, 30.0], "elements": "O O Si O O Si O O O O Si Si O Si O O Si Si Si O Si O O O Si Si O O O O Si Si O O O O Si O O O O O Si O Si Si O Si O O O O Si O O O O O O O O Si O Si Si Si O O Si O O O O O Hf O O O O O O Hf Hf Hf Hf O Hf Hf O O O O O O O Hf O Hf O O O O O O Hf O Hf Hf O O Hf O Hf O O O O O Hf Hf Hf O O Hf O O O Hf O O O Hf Hf O O Hf O O O O Hf Hf O O O O O Nb Mg O O Nb O Mg O O Nb O O O Nb O O Mg Mg O O O Nb O O O Nb O Mg O Mg", "tags": "100111001101111001110010100101000110100000010100001100010110011111110101211221212111122111112222212112211222112221221111111122221112212212112222111111111111111111111111111111111", "positions_angstrom": [[8.976, 4.163, 12.086], [4.109, 6.675, 7.364], [1.584, 4.051, 7.887], [7.737, 8.43, 14.939], [9.565, 6.113, 10.397], [2.529, 4.672, 10.89], [2.352, 7.379, 5.61], [8.678, 5.124, 7.504], [5.96, 3.398, 10.564], [8.685, 3.696, 9.594], [1.629, 8.667, 6.331], [8.568, 4.878, 10.683], [3.926, 9.596, 12.046], [1.898, 8.735, 9.518], [7.592, 9.358, 12.551], [1.655, 8.47, 7.957], [7.398, 9.168, 8.42], [2.848, 9.358, 13.174], [7.708, 9.862, 14.131], [4.104, 5.22, 10.705], [3.836, 0.393, 6.189], [2.869, 3.189, 7.419], [3.171, 7.908, 10.086], [0.127, 3.354, 7.723], [4.454, 8.619, 10.808], [7.943, 5.652, 6.14], [7.91, 9.407, 5.32], [0.618, 8.246, 10.4], [6.96, 10.434, 7.5], [1.824, 0.15, 13.461], [5.672, 6.67, 7.783], [6.789, 10.482, 5.879], [5.194, 10.15, 5.639], [2.282, 10.324, 9.675], [4.127, 1.649, 10.333], [5.534, 3.272, 6.545], [0.27, 6.872, 11.215], [0.074, 8.82, 5.843], [6.182, 8.06, 8.479], [6.534, 6.389, 6.452], [7.602, 4.289, 5.268], [2.514, 9.981, 5.937], [3.943, 3.288, 6.189], [6.59, 0.984, 11.298], [9.007, 8.393, 6.046], [7.86, 10.476, 11.262], [3.984, 0.674, 7.794], [2.973, 6.073, 6.358], [8.116, 2.613, 7.17], [3.692, 1.853, 5.435], [3.358, 1.793, 15.09], [1.857, 4.278, 9.463], [9.042, 3.619, 8.018], [3.614, 4.779, 5.535], [7.008, 1.477, 5.235], [5.53, 7.613, 11.309], [8.846, 6.849, 5.493], [1.559, 5.915, 11.381], [0.992, 0.516, 15.8], [8.65, 8.45, 7.644], [5.913, 5.393, 8.752], [3.793, 0.403, 9.367], [3.09, 10.485, 16.818], [2.488, 0.37, 15.141], [5.383, 2.064, 11.275], [5.642, 4.959, 10.288], [10.215, 7.113, 12.73], [7.088, 5.557, 10.987], [7.038, 2.917, 6.004], [7.827, 9.575, 9.914], [1.665, 5.462, 7.109], [4.997, 2.363, 12.84], [1.351, 6.287, 24.41], [3.469, 9.578, 14.686], [11.071, 2.833, 18.702], [8.991, 8.028, 22.401], [6.271, 1.032, 22.596], [8.931, 9.694, 16.926], [9.035, 2.776, 24.355], [10.11, 9.923, 20.818], [1.346, 2.787, 24.415], [8.884, 8.156, 20.345], [11.038, 6.376, 18.863], [9.722, 0.953, 16.28], [3.668, 8.016, 20.228], [1.344, 9.789, 24.416], [7.743, 4.527, 23.983], [6.194, 9.843, 19.135], [2.461, 9.649, 20.177], [4.956, 9.785, 20.762], [6.859, 6.516, 16.75], [5.007, 6.506, 20.57], [8.991, 4.525, 22.397], [9.035, 9.773, 24.361], [6.27, 4.532, 22.593], [2.493, 8.038, 23.987], [1.02, 1.035, 22.599], [3.534, 0.895, 20.375], [3.741, 8.044, 22.4], [9.971, 2.859, 16.857], [10.16, 6.293, 20.729], [8.991, 1.024, 22.403], [6.27, 8.036, 22.595], [7.616, 9.775, 20.546], [6.108, 6.449, 18.831], [1.018, 8.037, 22.6], [5.155, 2.783, 22.882], [7.742, 8.028, 23.986], [7.652, 2.773, 20.506], [4.87, 4.146, 14.935], [2.491, 1.037, 23.99], [9.04, 6.272, 24.356], [10.406, 2.782, 22.884], [10.09, 0.95, 18.559], [6.594, 2.781, 24.41], [3.786, 9.789, 24.36], [4.969, 2.426, 20.75], [2.23, 3.15, 17.087], [8.547, 4.604, 20.306], [5.787, 2.212, 14.692], [8.795, 1.047, 20.267], [4.422, 7.154, 15.2], [2.178, 1.552, 19.052], [6.075, 2.666, 19.118], [3.742, 4.535, 22.397], [3.792, 6.287, 24.351], [3.789, 2.79, 24.358], [10.408, 6.281, 22.884], [7.3, 1.025, 18.713], [6.842, 4.524, 18.887], [1.454, 7.72, 15.602], [10.404, 9.784, 22.887], [7.74, 1.027, 23.987], [1.802, 4.402, 19.51], [6.598, 6.281, 24.407], [5.158, 6.284, 22.878], [7.687, 6.452, 20.268], [1.02, 4.532, 22.599], [9.786, 4.627, 18.704], [9.944, 5.231, 14.726], [2.496, 4.535, 23.985], [5.154, 9.785, 22.885], [6.593, 9.78, 24.413], [3.741, 1.041, 22.403], [7.441, 8.228, 18.517], [10.198, 2.698, 20.587], [10.378, 2.458, 14.003], [3.624, 1.804, 17.252], [0.807, 9.991, 19.246], [4.524, 5.774, 17.632], [2.196, 7.923, 13.032], [9.171, 3.77, 13.875], [6.502, 0.338, 14.563], [10.466, 0.76, 12.984], [2.462, 6.863, 19.127], [4.864, 8.323, 18.57], [8.318, 7.958, 16.724], [7.608, 3.077, 14.697], [9.239, 0.66, 11.566], [1.396, 5.473, 17.159], [1.168, 6.682, 14.13], [4.194, 3.336, 18.48], [9.606, 6.719, 17.052], [3.206, 3.596, 13.736], [3.283, 8.336, 16.247], [4.722, 0.797, 18.723], [10.363, 8.25, 18.962], [9.09, 0.176, 14.43], [5.638, 5.871, 15.297], [6.732, 6.065, 13.873], [4.89, 9.779, 9.752], [5.448, 2.092, 16.71], [2.947, 4.813, 18.067], [2.214, 5.248, 14.273], [10.077, 4.816, 16.624], [2.503, 3.537, 11.979], [7.036, 7.255, 12.334]]}, "run_times": ["melt and quench of 2 cells with the learned potential PET-MAD, 64 runs (177 atoms): 2,523 to 6,088 s each on 4 vCPUs (AMD EPYC, Intel Xeon).", "r²SCAN relaxation, 128 runs (177 atoms): 108 to 919 s each on 16 vCPUs (AMD EPYC, Intel Xeon).", "HSE06 single point, 4 runs (177 atoms): 481 to 632 s each on 16 vCPUs (AMD EPYC)."]}